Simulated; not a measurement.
{"formula": "Ti6Nb2V", "space_group": "C2/m", "property": "relaxed structure and formation energy", "method": {"name": "r²SCAN", "program": "dft", "known_error": "On magnetic metals in our tests, it missed measured formation enthalpies by 0.08 eV per atom and volumes by 2% on average. Its competing phases and elements may have used any of our builds. Put on one zero, their energies agreed within 0.13 meV per atom in nine of ten, but about one magnetic run in fifty ended in another state."}, "notes": ["The hull is built from a list of measured and predicted phases of these elements, in the same method. Most of those were relaxed by a learned potential and then loosely by DFT, which in a few left the potential's cell as it was.", "In our tests the cohesive energies of 22 transition metals missed by 0.4 eV per atom on average, and a compound carries its elements' errors in proportion.", "The states at the Fermi level are averaged over about 0.1 eV.", "A label such as Ti1 counts that element's sites, in the structure's order.", "The formation energy is relative to ω-Ti (lower in r²SCAN than its usual form), bcc Nb and bcc V.", "Our list of phases has no other structure of this formula, so none was compared.", "r²SCAN can give a metal moments that are too large, or that the real one lacks, and can choose the wrong order."], "structure": {"cell": {"a": 13.55, "b": 4.602, "c": 10.666, "beta": 110.71}, "sites": [["Ti", "4i", 0.0026, 0, 0.2421], ["Ti", "4i", 0.2142, 0, 0.8042], ["Ti", "4i", 0.2203, 0, 0.2946], ["Ti", "4i", 0.333, 0, 0.0775], ["Ti", "4i", 0.3343, 0, 0.5825], ["Ti", "4i", 0.4336, 0, 0.8658], ["Nb", "4i", 0.11, 0, 0.5288], ["Nb", "4i", 0.4418, 0, 0.3572], ["V", "4i", 0.1086, 0, 0.0269]], "relaxed_in": "r²SCAN", "before_relaxation": {"source": "a calculated one from the Alexandria database", "space_group": "P-1", "cell": {"a": 4.663, "b": 6.972, "c": 10.509, "alpha": 106.89, "beta": 90.7, "gamma": 109.32}, "sites": [["Ti", "2i", 0.007, 0.0021, 0.2309], ["Ti", "2i", 0.2096, 0.425, 0.7901], ["Ti", "2i", 0.2295, 0.4476, 0.2886], ["Ti", "2i", 0.3192, 0.6552, 0.5855], ["Ti", "2i", 0.3293, 0.6605, 0.0744], ["Ti", "2i", 0.433, 0.8719, 0.8683], ["Nb", "2i", 0.1101, 0.214, 0.5233], ["Nb", "2i", 0.4485, 0.8883, 0.351], ["V", "2i", 0.0998, 0.1983, 0.0352]]}}, "values": {"formation_energy_eV_per_atom": 0.047, "energy_above_hull_meV_per_atom": 58, "cohesive_energy_eV_per_atom": 5.02, "band_gap_eV": 0.0, "states_at_fermi_level_per_eV_per_atom": 1.2, "unenhanced_sommerfeld_coefficient_mJ_per_K2_per_mol_of_atoms": 2.83, "density_g_per_cm3": 5.59, "volume_Å3_per_atom": 17.28, "magnetic_order": "antiferromagnetic", "kind_of_order_is_decided_in_this_method": true, "net_moment_μB_per_formula_unit": 0.0, "dimensions_of_bonding": 3, "is_polar": false, "nearest_neighbours_Å": {"Ti–V": 2.72, "Ti–Nb": 2.77, "Ti–Ti": 2.79, "Nb–Nb": 2.81}, "neighbours": {"Ti1": "2 V at 2.73 and 3.11 Å, 8 Ti (4 at 2.80 to 2.84 and 4 at 3.28 to 3.29 Å) and 4 Nb (2 at 2.86, 1 at 2.88 and 1 at 3.31 Å)", "Ti2": "3 Nb (1 at 2.77 and 2 at 3.19 Å), 8 Ti (7 at 2.79 to 2.81 and 1 at 3.31 Å) and 3 V (1 at 3.18 and 2 at 3.35 Å)", "Ti3": "1 V at 2.72 Å, 9 Ti at 2.80 to 3.19 Å and 4 Nb (1 at 2.84 and 3 at 3.33 Å)", "Ti4": "10 Ti at 2.79 to 3.29 Å, 3 V (2 at 2.79 and 1 at 2.89 Å) and 1 Nb at 2.82 Å", "Ti5": "5 Nb at 2.81 to 3.22 Å and 9 Ti (4 at 2.84 to 2.91 and 5 at 3.28 to 3.31 Å)", "Ti6": "4 V (2 at 2.72 and 2 at 3.32 Å), 9 Ti at 2.79 to 3.17 Å and 1 Nb at 3.37 Å", "Nb1": "9 Ti (5 at 2.77 to 2.89 and 4 at 3.31 to 3.33 Å) and 5 Nb (2 at 2.81, 1 at 2.82 and 2 at 3.30 Å)", "Nb2": "5 Nb (2 at 2.81, 1 at 2.89 and 2 at 3.30 Å) and 9 Ti at 2.82 to 3.37 Å", "V": "13 Ti at 2.72 to 3.35 Å and 1 V at 2.79 Å"}, "lowest_mixture_of_other_formulas": [{"formula": "Ti", "share_of_atoms": 0.667}, {"formula": "NbV2", "space_group": "P6_3/mmc", "share_of_atoms": 0.167, "formation_energy_eV_per_atom": -0.063, "structure_is_by_analogy": true}, {"formula": "Nb", "share_of_atoms": 0.167}], "energy_above_that_mixture_meV_per_atom": 58}, "notes_on_the_results": {"notes": ["DFT reaches this structure both by itself and after a learned potential has taken the relaxation's first steps. No distortion of lower symmetry was looked for, except any that an order of spins or orbitals brings, so the crystal may be unstable against one.", "The crystal's relaxation began in space group P-1 with 18 atoms in the primitive cell, and ended within 0.03 Å of the higher symmetry of space group C2/m."]}, "run_times": {"relaxation_and_ground_state": ["The learned potential PET-OMat, first guess at the structure, which DFT may not use (18 atoms): 12 s on 4 vCPUs (Intel Xeon).", "r²SCAN single point, 4 runs (spin-polarised): from 43 s (18 atoms, 30 k-points) to 14 min (36 atoms, 90 k-points, light settings) on 16 vCPUs, summing to 22 min.", "r²SCAN single point, 4 runs (spin-polarised, light settings): from 7.8 min (18 atoms, 168 k-points) to 44 min (36 atoms, 96 k-points) on 32 vCPUs (Intel Xeon), summing to 91 min.", "r²SCAN relaxation, 24 runs: from 59 s (18 atoms, 64 k-points, spin-polarised, 8 steps) to 13 min (36 atoms, 70 k-points, spin-polarised, 12 steps) on 16 vCPUs, summing to 2.3 h.", "r²SCAN single point, 117 runs (light settings): from 23 s (18 atoms, 160 k-points) to 7.6 min (36 atoms, 80 k-points, spin-polarised) on 16 vCPUs, summing to 5.0 h.", "r²SCAN single point, with its SCF unconverged, 4 runs (spin-polarised, light settings): from 5.8 min (18 atoms, 168 k-points) to 14 min (36 atoms, 96 k-points) on 16 vCPUs (Intel Xeon), summing to 40 min.", "r²SCAN single point with band energies (36 atoms, 192 k-points, bands at 196 k-points, spin-polarised): 7.9 min on 16 vCPUs (Intel Xeon).", "Together these used 184 vCPU-hours."]}}